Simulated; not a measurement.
{"formula": "Ca3Ce2TiP6", "space_group": "C2/m", "property": "refractive index and optical absorption", "method": {"name": "r²SCAN by independent particles, moved to HSE06's gap, without excitons, local fields, phonons or spin–orbit coupling", "program": "dft", "known_error": "In our tests on 54 crystals with direct gaps over 1.2 eV, it missed the refractive index measured below the gap by 3% on average, while Abbe numbers were about a quarter too high, and absorption near the edge was often only half the measured."}, "notes": ["r²SCAN misplaces the f levels of Ce, so the transitions from or to them are unreliable.", "The onsets share the error of HSE06's gap. In our three tests on gaps that end in an empty f level, HSE06 without spin–orbit coupling lay 0 to 1.1 eV above the measured optical gap.", "The remaining notes are on the crystal's structure and ground state.", "r²SCAN leaves the 4f electron of trivalent Ce at the Fermi level, which can make an insulator a metal. A partly filled 4f shell has several states in r²SCAN, and a calculation can end in one that is up to 0.1 eV per atom above the lowest."], "caution": "The crystal's structure or ground state is in some doubt; see the notes after the results.", "structure": {"cell": {"a": 6.932, "b": 12.014, "c": 7.009, "beta": 109.39}, "sites": [["Ca", "2a", 0, 0, 0], ["Ca", "4g", 0, 0.3305, 0], ["Ce", "4h", 0, 0.1662, 0.5], ["Ti", "2d", 0, 0.5, 0.5], ["P", "4i", 0.264, 0, 0.7243], ["P", "8j", 0.2309, 0.3438, 0.7248]], "relaxed_in": "r²SCAN", "starting_structure": "a calculated one from the Alexandria database"}, "values": {"refractive_index_at_long_wavelengths": 3.88, "electronic_permittivity": 15.0, "refractive_index_at_589_nm": 3.51, "refractive_index_at_589_nm_by_polarisation": {"along b": 3.68, "at 10° from a": 3.69, "at 30° from c": 3.21}, "birefringence_at_long_wavelengths": 0.518, "birefringence_at_589_nm": 0.482, "abbe_number": null, "onset_of_direct_absorption_at_1_per_μm_eV": 1.26, "onset_above_band_gap_eV": 0.65, "onset_of_direct_absorption_at_10_per_μm_eV": 1.36, "direct_absorption_at_589_nm_per_μm": 62, "efficiency_of_an_ideal_solar_cell_0.5_μm_thick_by_direct_absorption_percent": 11.1}, "ground_state": {"method": "r²SCAN", "program": "dft", "energy_above_hull_meV_per_atom": 56, "magnetic_order": "none"}, "notes_on_the_results": {"notes": ["Every transition is moved up by 0.43 eV, which makes the least direct gap 1.17 eV, as in HSE06. The band gap in HSE06 is 0.60 eV, and without phonons nothing is absorbed between the two.", "The transition across r²SCAN's least direct gap, at Γ, is forbidden or nearly so: its Kane energy 2|p|²/m is under 0.01 eV. The first transition at that point whose mean Kane energy is 1 eV or more lies 1.82 eV higher.", "The polarisations' onsets lie close together: their spread, from where one reaches 1 per μm to where all do, is 0.06 eV.", "Up to 8 eV, the mean ε₂, smoothed by 0.1 eV, has peaks of 23 at 2.0 eV, 9.9 at 3.4 eV and 8.5 at 5.7 eV.", "Light of 589 nm lies above the direct gap, so the index there is the real part of a complex one, which we haven't tested and which can change fast with the wavelength. The mean index doesn't rise from 656 nm to 486, where it is 4.58 and 2.57, so it has no Abbe number.", "Sunlight (AM1.5G) offers 62.2 mA/cm² above the band gap of 0.60 eV, of which a film 500 nm thick on a mirror, with no reflection at its front, absorbs 37.8 by direct transitions. With only the radiative loss of a perfect absorber with that gap, a film's efficiency would be 11.1%. With so indirect a gap a real film also absorbs with a phonon's help, as silicon does, and could be far more efficient.", "The remaining notes are on the crystal's structure and ground state.", "In r²SCAN, a gap as narrow as this crystal's is often half the real one, or less.", "Its Ce comes out tetravalent, with no moment, which is doubtful in a compound without N, O, F or Cl: in our tests Ce was trivalent in all 30 such compounds that had a gap and a measured structure, though most of their formulas ask for that. So the real crystal, if it exists, may have moments on Ce, and then a narrower gap or none, whatever the method's usual error."]}, "run_times": {"this_property": ["HSE06 single point with band energies (12 atoms, 4×4×4 k-mesh, bands at 2 k-points): 3.9 min on 16 vCPUs (Intel Xeon).", "r²SCAN single point with independent-particle optics (12 atoms, 5×5×5 k-mesh, 144 bands, k·p interpolation between the k-points): 3.6 min on 4 vCPUs (Intel Xeon).", "r²SCAN single point with independent-particle optics (12 atoms, 5×5×5 k-mesh, 1 k-point for the optics, 62 empty bands): 60 s on 4 vCPUs (Intel Xeon).", "Together these used 80 vCPU-minutes."]}}